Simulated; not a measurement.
{"step": "W(CH3C(CH2)(CH3)N)((CH3)3CN)(N(CH3)2)2* → W((CH3)3CN)(N(CH3)2)2* + CH3C(CH2)(CH3)N*", "face": "W(110)", "about": "Part of a network of reactions for the thermal atomic layer deposition of W on itself. The slab was cut from the crystal at rev-vdW-DF2's lattice (a = 3.172 Å), and is 6.7 Å thick, with its lowest 50% of atoms held. In rev-vdW-DF2's tests of this slab with Cl, CO and an adatom, a finer k-mesh than the energies' moved an energy of adsorption by up to 0.04 eV (2.1%), a wider cell (where the site was the same) by 0.010 eV (0.5%), and more held layers by 0.02 eV (0.8%), where the percentages are of those energies' mean size.", "method": "Plane-wave PAW DFT in our DFT code. rev-vdW-DF2 made the structures and vibrations, from starts that learned potentials proposed, and r²SCAN+rVV10, optB88-vdW and RPBE are single points on those structures. optB88-vdW is close kin to rev-vdW-DF2, so their agreement shows little, and RPBE has no dispersion, so it binds large fragments too weakly. A star marks what is adsorbed. Each fragment is alone in its cell on a clean face, where a film that grows is crowded and rough. Energies are electronic, with no zero-point energy unless they say so. The slab is W100, with its lowest 50 atoms held, in a cell of 1.78 nm² by 25 Å, with a dipole correction. Its k-mesh is 2×2 shifted for structures and 3×3 shifted for energies, which are extrapolated from a Gaussian smearing of 0.2 eV. Each energy had a search for lower electronic states. rev-vdW-DF2's also tested for a magnet, and the other methods have spin only where it found one. Wavenumbers are with the slab held still, so by the reduced mass the stretch of a bond to one of its atoms is too low, by up to about half where that atom is much the lighter. Reactants and products are each at their lowest found, and apart, from runs that aren't among those timed here. Atoms count as bonded within 1.22 times the sum of their covalent radii plus 0.1 Å, and hollows of different stacking aren't told apart.", "search": "The learned potential PET-MAD began 18 scans and 40 guesses with the bonds half made, and refined the lowest, which it also tried at 24 other places. Another learned potential climbed from 32 copies of the lowest tops. A second search began from a low pose of W(CH3C(CH2)(CH3)N)((CH3)3CN)(N(CH3)2)2* that DFT had relaxed. DFT tried 2 of the lowest paths, and a lower one may exist. Moves between sites and conformers are taken to be faster than the step. One calculator jumped between all these structures, which is the likely cause of any warning on its trajectory's energy.", "known_errors": ["Against 15 barriers of small molecules on Ru, Rh, Ir and NiAl, derived from measurements (three are those of functionals that match molecular beams, one of them RPBE), the mean absolute error was 0.41 eV (46% of the mean size) in rev-vdW-DF2, 0.50 (55%) in r²SCAN+rVV10, 0.35 (39%) in optB88-vdW and 0.16 (18%) in RPBE. On average rev-vdW-DF2 put the 7 from the gas 0.56 eV (77%) too low, the 5 splittings on the surface 0.29 eV (31%) too low and the 3 recombinations 0.28 eV (22%) too high. In rev-vdW-DF2, 29 differences between them of over 0.2 eV (0.87 on average) were 58% off, and 86% had the right sign. So rev-vdW-DF2 missed our pass mark (0.2 eV and 25%, with differences under 50% off and 85% right in sign). RPBE met it. Trends between faces are barely tested. No measured case had a halogen, a precursor or a large ligand, or was on Mo or a silicide.", "In all 26 whole reactions that were checked against tabulated enthalpies (of metal halides, carbonyls and RuO₄), all four methods put the way from the gaseous precursor to the film too far uphill, by a mean 1.6 to 1.9 eV a molecule (47% to 57% of the mean size). Their spread doesn't show this error, and how it's shared among the steps is unknown.", "A random 162 steps were searched again on PET-MAD alone, about three times as hard and from another seed. In rev-vdW-DF2 its top was over 0.1 eV lower (about 14% of a typical barrier) in 24, and that much higher in 11. Only 10 of the lower ones were converged saddles that lead to the products, and those were at most 0.5 eV lower.", "As a test of the program alone, VASP made r²SCAN+rVV10 single points on the same structures for 1099 steps of smaller fragments without spin. Its barriers differed from our DFT code's by a mean 0.004 eV (0.6% of their mean size), and by at most 0.03."], "outcome": "On the lowest proposed path DFT found no saddle, and its start relaxed straight to the products. The top is no stationary point: DFT relaxed it with its reacting coordinates held where PET-MAD's path was highest, and with springs on any other bond within the adsorbate that was about to part. Its distances from the slab were held too, as a first relaxation slid away from that point or was otherwise unsound.", "top_above_the_reactants_eV": {"rev-vdW-DF2": 0.7, "r²SCAN+rVV10": 0.57, "optB88-vdW": 0.81, "RPBE": 0.82, "range": "0.25 eV, 34% of their mean size (0.24 eV without RPBE)"}, "reaction_energy_eV": {"rev-vdW-DF2": -1.34, "r²SCAN+rVV10": -1.61, "optB88-vdW": -1.18, "RPBE": -1.61, "range": "0.43 eV, 30% of their mean size (0.43 eV without RPBE)", "signs": "agree"}, "rates": {"about": "By transition-state theory, at kT/h over the highest in free energy of the top and the two sides, with no tunnelling, diffusion or count of equivalent paths. Where two fragments meet, a constant is per site, and is to be multiplied by both coverages. The adsorbate's atoms vibrate harmonically on a rigid slab, with imaginary modes and those under 50 cm⁻¹ raised to that, which understates the entropy of what is loosely bound.", "°C": [200, 300, 400], "forward": {"rev-vdW-DF2_zero_point_change_to_the_top_eV": -0.04, "rev-vdW-DF2_prefactor_over_the_top_at_300_°C_per_s": "1.3e+13", "log10_rate_constant_per_s": {"rev-vdW-DF2": [6.0, 7.3, 8.2], "r²SCAN+rVV10": [7.4, 8.5, 9.2], "optB88-vdW": [4.9, 6.3, 7.4], "RPBE": [4.7, 6.2, 7.2], "range": [2.7, 2.3, 2.0], "range_without_RPBE": [2.5, 2.2, 1.8]}}, "backward": {"rev-vdW-DF2_zero_point_change_to_the_top_eV": -0.02, "rev-vdW-DF2_prefactor_over_the_top_at_300_°C_per_s": "1.8e+12", "log10_rate_constant_per_s": {"rev-vdW-DF2": [-9.3, -5.5, -2.9], "r²SCAN+rVV10": [-10.7, -6.7, -3.9], "optB88-vdW": [-8.6, -5.0, -2.4], "RPBE": [-13.5, -9.0, -5.8], "range": [4.9, 4.0, 3.4], "range_without_RPBE": [2.1, 1.7, 1.5]}}}, "in_rev-vdW-DF2": {"apart": {"W(CH3C(CH2)(CH3)N)((CH3)3CN)(N(CH3)2)2*": "W to 4 W; C to 2 W; H to 1 W; N to 1 W (×3)", "W((CH3)3CN)(N(CH3)2)2*": "W to 4 W; C to 1 W; N to 2 W; N to 1 W", "CH3C(CH2)(CH3)N*": "C to 2 W; H to 1 W; N to 3 W"}, "along_the_path": {"top": {"eV_against_the_top_on_the_structures_mesh": 0.0, "parting_W1–N14_Å": 3.47, "bonded": "W to 3 W; C to 3 W; H to 1 W; N to 3 W; N to 2 W; N to 1 W"}, "after": {"eV_against_the_top_on_the_structures_mesh": -0.5, "parting_W1–N14_Å": 3.17, "bonded": "W to 3 W; C to 3 W; H to 1 W; C to 1 W; N to 3 W; N to 1 W (×2)"}}, "at_the_top": {"bonds_to_the_slab_Å": {"W1–W(s)": [2.56, 2.65, 2.95], "C2–W(s)": [2.38, 2.47, 2.48], "H3–W(s)": [2.03], "N14–W(s)": [2.04, 2.13, 2.19], "N28–W(s)": [2.15, 2.51], "N42–W(s)": [2.3]}, "own_bonds_Å": {"C2–H3": 1.16, "C2–C5": 1.6, "C5–C6": 1.53, "C5–C10": 1.53, "C5–N14": 1.51, "C15–C19": 1.52, "C19–C20": 1.53, "C19–C24": 1.53, "W1–N28": 1.99, "C19–N28": 1.51, "W1–N33": 2.0, "C29–N33": 1.46, "N33–C34": 1.46, "W1–N42": 2.09, "C38–N42": 1.48, "N42–C43": 1.47}, "bader_charge_e": -2.15, "bader_charges_e": {"W1": 1.25, "C2": -0.51, "C5": 0.33, "C6": 0.01, "C10": 0.02, "N14": -1.25, "C15": 0.0, "C19": 0.33, "C20": 0.0, "C24": 0.01, "N28": -1.24, "C29": 0.32, "N33": -1.1, "C34": 0.32, "C38": 0.27, "N42": -1.11, "C43": 0.3}, "work_function_eV": {"clean": 5.04, "with_it": 3.53}, "d_band_centre_of_the_bonded_atoms_when_clean_eV": 0.01, "largest_move_of_a_slab_atom_Å": 0.29, "wavenumbers_cm-1": "6i 50 62 71 82 92 100 107 126 131 142 157 162 164 185 198 206 223 227 235 239 247 252 261 268 276 282 294 297 298 325 327 334 338 364 369 396 420 433 443 464 492 493 508 519 538 554 587 597 706 773 793 885 886 899 903 906 916 919 925 971 989 990 992 1004 1020 1048 1056 1075 1091 1094 1105 1115 1132 1136 1161 1177 1181 1188 1208 1210 1323 1330 1337 1352 1361 1364 1370 1375 1375 1380 1387 1394 1397 1401 1403 1408 1415 1419 1420 1425 1427 1433 1435 1436 1442 1446 1453 1460 2343 2790 2803 2817 2828 2857 2858 2876 2880 2904 2906 2909 2921 2926 2935 2939 2948 2963 2977 2989 2995 2999 3001 3004 3005 3009 3020 3042 3050", "structure_Å": "W1 0.00 0.00 2.24; C2 -1.62 5.57 1.78; H3 -0.72 6.27 1.98; H4 -2.41 6.07 2.38; C5 -1.21 4.20 2.50; C6 0.05 4.39 3.35; H7 0.34 3.42 3.80; H8 0.89 4.76 2.75; H9 -0.14 5.11 4.17; C10 -2.34 3.73 3.41; H11 -2.01 2.84 3.96; H12 -2.57 4.52 4.14; H13 -3.25 3.49 2.85; N14 -0.90 3.24 1.38; C15 3.53 1.95 3.10; H16 2.78 2.75 2.94; H17 4.26 2.02 2.27; H18 4.10 2.16 4.02; C19 2.88 0.58 3.18; C20 2.06 0.52 4.48; H21 2.71 0.73 5.35; H22 1.65 -0.49 4.63; H23 1.25 1.26 4.48; C24 3.96 -0.50 3.28; H25 3.54 -1.51 3.33; H26 4.57 -0.33 4.18; H27 4.64 -0.45 2.41; N28 1.95 0.34 2.01; C29 -1.20 -0.08 4.99; H30 -0.23 -0.55 5.14; H31 -1.27 0.79 5.67; H32 -1.98 -0.80 5.30; N33 -1.42 0.33 3.60; C34 -2.84 0.57 3.39; H35 -3.28 1.11 4.26; H36 -3.00 1.17 2.48; H37 -3.41 -0.38 3.27; C38 0.78 -2.81 2.94; H39 0.69 -3.90 2.72; H40 0.73 -2.70 4.04; H41 1.76 -2.48 2.58; N42 -0.32 -2.06 2.29; C43 -1.56 -2.61 2.86; H44 -2.44 -2.04 2.54; H45 -1.52 -2.61 3.97; H46 -1.69 -3.67 2.54; W(s) -0.42 -1.37 0.11; W(s) -1.15 1.36 0.27; W(s) 1.59 1.30 0.12; W(s) -2.22 3.96 -0.01; W(s) -3.10 6.49 0.03; W(s) -0.33 6.50 0.00; W(s) 0.63 3.85 0.03; W(s) 2.43 -1.23 0.11"}}, "notes": ["Whatever has over nine atoms other than H is in a wider cell than the rest. Each energy is taken against its own cell's clean slab.", "Another path has a saddle in rev-vdW-DF2, at +0.10 eV from this top."], "run_times": ["a search for a fragment's poses with the learned potential PET-MAD (146 atoms): 1,223 s on 16 vCPUs (AMD EPYC).", "a search for a step's saddles with the learned potential PET-MAD, 2 runs (146 atoms): 2,076 to 2,853 s each on 16 vCPUs (Intel Xeon).", "rev-vdW-DF2 search for a saddle and its ends in our DFT code, with the learned potential PET-MAD choosing the steps, 4 runs (146 atoms): 2,062 to 5,172 s each on 16 vCPUs (AMD EPYC, Intel Xeon).", "rev-vdW-DF2 relaxation of a slab in our DFT code (100 atoms): 89 s on 16 vCPUs (AMD EPYC).", "rev-vdW-DF2 single point on a slab in our DFT code, with a search for lower electronic states, 3 runs (100 to 146 atoms): 66 to 1,211 s each on 16 vCPUs (AMD EPYC, Intel Xeon).", "r²SCAN+rVV10 single point on a slab in our DFT code, with a search for lower electronic states, 2 runs (100 to 146 atoms): 385 to 523 s each on 16 vCPUs (AMD EPYC).", "optB88-vdW single point on a slab in our DFT code, with a search for lower electronic states, 2 runs (100 to 146 atoms): 117 to 130 s each on 16 vCPUs (AMD EPYC).", "RPBE single point on a slab in our DFT code, with a search for lower electronic states, 2 runs (100 to 146 atoms): 159 to 347 s each on 16 vCPUs (Intel Xeon).", "searches for saddles and their ends with a learned potential, and not DFT (146 atoms): 15 s on one shared H100.", "rev-vdW-DF2 relaxation of a held top in our DFT code, with the learned potential PET-MAD choosing the steps (146 atoms): 710 s on 16 vCPUs (Intel Xeon).", "rev-vdW-DF2 force constants of an adsorbate by finite differences in our DFT code, 8 runs (146 atoms): 1,129 to 5,339 s each on 16 vCPUs (AMD EPYC, Intel Xeon)."]}